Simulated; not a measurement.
{"film": "amorphous Ga–Zn oxide (Ga:Zn = 5:1)", "defect": "one H in an oxygen vacancy", "method": "Plane-wave PAW DFT in VASP 6.6.1, with the potentials In_d, Ga_d_GW, Zn, O and H, at 450 eV, in a periodic amorphous cell of about 72 metal atoms, made self-consistent at the one k-point (¼, ¼, ¼). Each run begins with a rough one in PBEsol, which in a charged cell gives a BRMIX warning, as it starts from neutral atoms. Every run is a single point at a structure that r²SCAN relaxed in our DFT code, in a cell that a learned potential had quenched. A defect's structure is a minimum from a search about one site. It needn't be the lowest there, nor its charge the stable one. The cell has one defect for about 100 O, and a uniform background cancels any charge. Its O are matched to the perfect film's by the least movement, which also names any vacant site, and a distance from the defect is from the nearest of that site and its H. r²SCAN and LAK are meta-GGAs, and HSE06 is a screened hybrid. A shift is a core electron's binding energy, as XPS sees it, less its element's mean in the perfect cell. An initial-state shift has no hole, and is that of the depth of r²SCAN's 1s level, for the metals too. A shift with the hole comes from the cost in total energy of taking an electron from one atom's O 1s, In 3d, Ga 2p or Zn 2p shell and out of the cell, while the valence electrons relax, without spin, and the atoms and the other core electrons are held. That cost less the 1s level's depth is set against its mean over eight O, or two atoms of that metal, drawn at random from the perfect cell, and the difference is added to the initial-state shift. A defect's cell is aligned with the perfect one on the levels of the half of the atoms that lie furthest from the defect. The atoms described are any hydroxyl's O, the nearest metal to any H on metal and, where electrons are trapped, the nearby metal or pair of metals whose spheres gain most s electrons in r²SCAN. Beside an H, those must also match the metals that hold the electrons in our DFT code. If that leaves no O or no metal, the most changed one is added, which is that within 4 Å whose 1s level the defect moves most, up or down. In, Ga and Zn count as bonded to O within 2.65, 2.35 and 2.5 Å, and to H within 2.45, 2.2 and 2.25, and H to O within 1.3.", "film's_making": "The film is modelled by 8 cubic, periodic and stoichiometric cells of 174 atoms, with no surface and no hydrogen of their own. A learned potential cooled each from a melt, at 10 K/ps from 1,900 to 700 K, at no pressure. r²SCAN relaxed the cells to zero pressure, though a cube keeps a shear stress of about 1 GPa, and aged them: it put a vacancy (neutral, and +2) or a proton at each O, or a hydride beside each metal atom, relaxed, undid that and relaxed again, and kept any form that was over 0.04 eV lower with no O–O or metal–metal bond. A wider search can still find lower ones. A sputtered or ALD film isn't made so, and its structure may differ.", "known_errors": "An initial-state shift can have the wrong sign beside a defect: in our first 450 or so defects, r²SCAN's hole added 0.4 to 1.0 eV at a hydroxyl, and took 0.3 to 1.0 eV from a metal with trapped electrons, 0.2 ± 0.1 from a hydride's metal and 0.1 ± 0.2 from an O beside a vacancy. Beside a charged defect that was alone, with no free carriers, the shifts would be roughly 0.2 eV higher for each positive charge and lower for each negative one, which can be 100% of them, and that isn't added. The few drawn atoms leave the zero of the shifts with a hole unsure by about 0.04 eV, or 8% of a shift of 0.5 eV. In five defects' cells, a cutoff of 600 eV or four k-points moved r²SCAN's shifts by at most 0.01 eV, or 2% of their mean size. Between gases, such shifts were within about 5% of those of PySCF with all electrons, though each metal had only two or three gases. No larger cell was tried, and no second code has repeated a film.", "lab_check": "Against hydroxyls' measured O 1s shifts in eight crystalline hydroxides and oxyhydroxides, r²SCAN's were 14% (0.16 eV) off on average, mostly too small, which passes our bar of 25%. LAK's and HSE06's were 12% off. In amorphous InGaZnO₄, ZnGa₂O₄ and ZnAl₂O₄, seven separations of O 1s from a metal's line, less the same in that metal's own oxide, were 92% (0.23 eV) off in r²SCAN, which misses that bar, though the sources themselves scatter by 0.1 to 0.3 eV. The shifts of metal–metal bonds in GaSe and InSe had the right sign and were 33% too small, but are too few for a test. No shift at a vacancy or a hydride was checked.", "series": "XPS shifts: single H atoms in oxygen vacancies in amorphous Ga–Zn oxide (Ga:Zn = 5:1)", "cell": {"name": "cell 1, site 151, from a later search", "atoms_with_no_defect": "Ga60 Zn12 O102", "side_Å": 12.77, "film's_density_g/cm³": 5.2}, "charge": "−1", "hydrogen_is": "H on metal", "metals_about_the_vacant_site_in_the_perfect_film": "Ga2Zn2", "atoms_within_4_Å_of_the_defect_or_described_below,_by_their_numbers_in_this_cell,_xyz_in_Å": "the vacant site: -0.75 -0.37 0.87; H 173: 0.00 0.00 0.00; Zn 62: -0.13 -0.86 2.21; Ga 29: -0.67 -0.97 -1.12; Ga 48: -2.44 -0.67 1.34; Ga 39: 0.42 1.43 -1.45; Zn 69: -0.85 1.77 1.48; O 88: -2.46 -0.97 -0.55; O 99: 1.03 -0.22 -2.09; O 92: -1.06 2.08 -0.47; O 156: 0.55 1.06 2.62; O 143: -0.13 -2.73 -0.86; O 141: 1.33 -2.10 1.98; O 111: 1.84 2.41 -0.87; O 157: -3.08 -2.47 1.53; O 146: -1.43 -0.67 -2.82; O 154: -1.83 1.65 3.20; O 87: -3.79 0.67 1.48; Ga 3: 1.09 -3.08 0.48; Ga 38: 2.31 -1.49 -2.19; O 73: 2.57 -2.33 -0.56; O 167: 0.14 -0.98 4.22; Ga 35: -0.71 0.71 4.31; O 150: 3.09 0.40 1.96; O 144: 0.07 1.97 -3.26; O 129: -0.50 -4.15 1.88", "about_this_form": ["A wider search in r²SCAN has since found a lower form at this site and charge.", "Its H is bonded as at charge +1, and metals nearby trap the two further electrons. Except in Ga-rich films with no In, such forms nearly always lie over their site's form at +1 in HSE06, even with the Fermi level at the conduction edge."], "atoms": [{"line": "O 1s of atom 154", "is": "the most changed O within 4 Å", "neighbours_(and_how_many_O_each_metal_has)": "Ga at 1.81 Å (5 O), Ga at 1.83 Å (5 O), Zn at 1.99 Å (4 O)", "from_the_defect_Å": 3.27, "in_the_perfect_film": "Ga at 1.87 Å (5 O), Ga at 1.88 Å (5 O), Zn at 2.10 Å (5 O), Ga at 2.18 Å (5 O)", "moved_from_there_Å": 0.87, "initial-state_shift_in_r²SCAN_eV": -0.71, "of_which_the_change_from_the_perfect_film_eV": -0.8, "shift_with_the_hole_eV": {"r²SCAN": -0.75, "LAK": -0.8, "HSE06": -0.79}}, {"line": "Ga 2p of atom 29", "is": "the nearest metal to an H on metal", "neighbours": "O at 1.87, 1.88, 1.89 and 2.09 Å; H at 1.63 Å; nearest metal Ga at 2.65 Å", "from_the_defect_Å": 1.63, "in_the_perfect_film": "O at 1.87, 1.92, 1.92, 1.93 and 1.94 Å; nearest metal Ga at 2.90 Å", "moved_from_there_Å": 0.28, "initial-state_shift_in_r²SCAN_eV": -0.09, "of_which_the_change_from_the_perfect_film_eV": -0.07, "shift_with_the_hole_eV": {"r²SCAN": -0.34, "LAK": -0.34, "HSE06": -0.37}}, {"line": "Ga 2p of atom 48", "is": "a metal with a share of the trapped electrons", "neighbours": "O at 1.91, 1.91 and 1.92 Å; nearest metal Zn at 2.48 Å", "from_the_defect_Å": 1.78, "in_the_perfect_film": "O at 1.83, 1.87, 1.90, 2.00 and 2.18 Å; nearest metal Zn at 2.88 Å", "moved_from_there_Å": 0.2, "s_electrons_gained_in_r²SCAN": 0.16, "initial-state_shift_in_r²SCAN_eV": -0.5, "of_which_the_change_from_the_perfect_film_eV": -0.69, "shift_with_the_hole_eV": {"r²SCAN": -0.95, "LAK": -0.98, "HSE06": -1.0}}, {"line": "Zn 2p of atom 62", "is": "a metal with a share of the trapped electrons", "neighbours": "O at 1.93, 2.03 and 2.07 Å; nearest metal Ga at 2.48 Å", "from_the_defect_Å": 1.55, "in_the_perfect_film": "O at 1.88, 1.97, 1.99 and 2.01 Å; nearest metal Ga at 2.81 Å", "moved_from_there_Å": 0.81, "s_electrons_gained_in_r²SCAN": 0.07, "initial-state_shift_in_r²SCAN_eV": 0.29, "of_which_the_change_from_the_perfect_film_eV": 0.6, "shift_with_the_hole_eV": {"r²SCAN": -0.47, "LAK": -0.51, "HSE06": -0.53}}], "other_atoms_within_4_Å": {"columns": "the atom (and its neighbours), its distance from the defect in Å, its initial-state shift in r²SCAN, and the change in that from the perfect film, in eV", "rows": ["Ga 39 (4 O and 1 H, was 4 O) 2.08 0.36 0.05", "Zn 69 (4 O, was 5 O) 2.23 0.13 0.17", "O 88 (Ga3, was Ga4) 2.30 -0.57 -0.39", "O 99 (Ga3) 2.34 -0.34 -0.69", "O 92 (Ga2Zn) 2.38 0.21 -0.18", "O 156 (Ga2Zn2) 2.61 -0.76 -0.22", "O 143 (Ga3) 2.87 0.55 0.08", "O 141 (GaZn3) 2.92 -0.36 0.09", "O 111 (Ga3) 3.16 0.31 -0.02", "O 157 (Ga3) 3.20 -0.16 -0.16", "O 146 (Ga3) 3.23 -0.28 -0.19", "O 87 (Ga3) 3.27 -0.45 -0.24", "Ga 3 (4 O, was 5 O) 3.30 0.15 0.06", "Ga 38 (4 O) 3.51 0.17 -0.21", "O 73 (Ga3) 3.52 -0.04 0.16", "O 167 (Ga2Zn) 3.52 -0.78 0.11", "Ga 35 (5 O) 3.61 -0.50 -0.11", "O 150 (Ga2Zn) 3.68 -0.52 -0.19", "O 144 (Ga3) 3.81 0.57 -0.24", "O 129 (Ga2, was Ga3) 3.92 -0.45 -0.21"]}, "initial-state_shifts_in_r²SCAN_of_the_cell's_101_O": {"mean_change_from_the_perfect_film_of_the_16_within_4_Å_eV": -0.19, "greatest_eV": {"here": 0.92, "at_the_same_sites_in_the_perfect_film": 0.94}, "number_over_+0.8_eV": {"here": 2, "at_the_same_sites_in_the_perfect_film": 3}}, "rough_addition_to_the_shifts_beside_the_defect_if_it_were_alone,_with_no_background_or_free_carriers,_as_a_point_charge_in_the_film's_calculated_static_permittivity_eV": -0.24, "mean_seconds_for_one_hole_on_16_vCPUs,_with_the_last_two_starting_from_r²SCAN's_orbitals": {"the start in PBEsol": 264, "r²SCAN": 337, "LAK": 340, "HSE06": 3014}, "run_times": ["r²SCAN ground state, with core levels and field gradients, in VASP, 2 runs (174 atoms): 551 to 695 s each on 16 vCPUs (AMD EPYC, Intel Xeon).", "single points with a core hole in r²SCAN, then LAK, then HSE06, in VASP, 4 runs (174 atoms): 3,656 to 4,217 s each on 16 vCPUs (AMD EPYC, Intel Xeon).", "LAK ground state, with core levels and field gradients, in VASP (174 atoms): 681 s on 16 vCPUs (AMD EPYC).", "HSE06 ground state, with core levels and field gradients, in VASP (174 atoms): 3,159 s on 16 vCPUs (Intel Xeon)."]}